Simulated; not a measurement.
{"formula": "MgPt6Ge", "space_group": "P4/mmm", "property": "optical response and colour of a metal", "method": {"name": "r²SCAN", "program": "dft", "known_error": "In our tests on 21 metals, its reflectance near 633 nm missed the measured one by 4 percentage points in the median, but by 19 to 28 in copper, TiN and AuAl₂, and in an earlier test by 38 in VN."}, "notes": ["The spectrum is that of independent particles, without local fields or spin–orbit coupling. The free electrons' damping isn't calculated, but taken as 0.1 eV. The transitions between bands are smeared by 0.1 eV, and their lifetimes, which would smooth peaks and dips, are left out.", "A reflectance is a flat surface's at normal incidence, and the colour is that of its mirror reflection in daylight. They and ε are means over polarisations. The film is free-standing and has that mean ε, and the sunlight is AM1.5G. The sphere is far smaller than the wavelength, and a value for a range is a mean over photon energy.", "The lowest plasmon is taken as the first energy at which ε₁ rises through zero with an ε₂ under 2, or under 5 if that zero is sharp. The strongest peak of energy loss can lie far higher. Over 8 eV ε₁ often grazes zero, so the plasmon can be many eV wide, and another zero could have counted. Its energy hasn't been tested against measurement."], "values": {"unscreened_plasma_energy_of_free_electrons_eV": 4.4, "polarisation_of_plasmon_and_onset": "none, as they are those of the mean ε", "lowest_plasmon_eV": 20.76, "interband_onset_eV": null, "reflectance_percent": {"450 nm": 64, "550 nm": 61, "633 nm": 61, "650 nm": 61}, "permittivity_at_633_nm": {"ε1": 5.2, "ε2": 36}, "interband_ε2": {"0.5 eV": 10, "0.75 eV": 22, "1 eV": 27, "1.25 eV": 29, "1.5 eV": 32, "2 eV": 36, "3 eV": 18, "5 eV": 7.5}, "colour_CIELAB": {"L*": 82, "a*": 0, "b*": -2, "C*": 2}, "sunlight_absorbed_by_an_opaque_piece_percent": 40, "daylight_through_a_10_nm_film_percent": 12, "width_of_hyperbolic_range_eV": 0.0, "absorption_of_a_small_sphere_in_water_um2_per_um3": {"400 to 700 nm": 9.6, "700 to 1350 nm": 3.2}, "mean_interband_ε2_from_800_to_2500_nm": 25}, "structure": {"cell": {"a": 3.919, "c": 7.885}, "sites": [["Mg", "1a", 0, 0, 0], ["Pt", "1c", 0.5, 0.5, 0], ["Pt", "1d", 0.5, 0.5, 0.5], ["Pt", "4i", 0, 0.5, 0.2501], ["Ge", "1b", 0, 0, 0.5]], "relaxed_in": "r²SCAN", "starting_structure": "a calculated one from the Alexandria database"}, "ground_state": {"method": "r²SCAN", "program": "dft", "energy_above_hull_meV_per_atom": 36, "magnetic_order": "none"}, "notes_on_the_results": {"notes": ["The free electrons' plasma energy is 4.40 eV (4.4 across c and 4.5 along c). The mean ε₁ first rises through zero at 0.69 eV, but with an ε₂ of 24 that is too damped to count as a plasmon. The lowest zero that is sharp, or has little loss, is the plasmon at 20.76 eV.", "Up to 8 eV, the mean ε₂ of the transitions between bands has local peaks of 40 at 1.7 eV and 6.7 at 7.0 eV. It is already over 1 at 0.3 eV, the lowest energy that is looked at, so no onset is given. A clear window, in which it stays under 1 just above the plasmon, is looked for only where the plasmon lies under 5 eV.", "At 633 nm, depending on the polarisation, it reflects 62% across c and 59% along c, a contrast of 2 points by the unrounded values.", "Between 0.5 and 5 eV, a small sphere of it in water absorbs with its most prominent peak at 4.72 eV, where its cross-section for each volume is 80 μm² per μm³ and ε is −2.5 + 5.7i for the polarisation that absorbs most. The sphere's plasmon needs ε₁ near −3.5 and a small ε₂.", "From 6.43 eV to 6.69 eV, ε₁ is negative for one polarisation and positive for another, and that is the widest of several such stretches. But to count as hyperbolic it has to be larger in size than ε₂ in both, and no such range is 0.05 eV wide. Within that stretch it comes nearest at 6.52 eV, where ε is −0.37 + 5.8i across c and 0.34 + 5.5i along c."]}, "run_times": {"this_property": ["r²SCAN single point with independent-particle optics (8 atoms, 486 k-points, 135 bands, k·p interpolation between the k-points): 79 s on 4 vCPUs (AMD EPYC)."]}}